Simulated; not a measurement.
{"formula": "CaZnGe2O6", "space_group": "C2/c", "property": "phonon spectrum", "method": {"name": "harmonic phonons by finite displacements in r²SCAN", "program": "The DFT code for the forces and phonopy 4.13 for the interpolation, with our own scripts for the force constants and sums", "known_error": "In our tests of r²SCAN on insulators without moments, the highest optical frequency at Γ, without any longitudinal shift, was typically 1.3% from the measured one (91 crystals) and the entropy at 298 K 1.2% (62), with nine in ten within about 6 and 4%, but one soft polar mode was 30% too low."}, "notes": ["The force constants are from frozen waves at 6 distinct wavevectors, on a superlattice that is at least 11 Å across.", "The LO–TO splitting is from Born charges and ε∞ found by perturbation theory with r²SCAN.", "The optical frequencies at Γ are without the shift of the longitudinal modes.", "The sums over the modes are given whether or not the crystal survives to each temperature, and leave out anharmonicity and thermal expansion.", "An instability between the calculated wavevectors could be missed, as could a weak one to a uniform strain.", "The Debye temperature is that of a Debye spectrum with the same mean frequency, and can lie far from the usual one, which rests on the sound waves.", "The dispersion's lines are in the reciprocal axes of the conventional cell, and run from Γ up to the wave that doubles the primitive cell. A point with * is interpolated, which is least sure for the lowest branches, and can make a real mode imaginary. At ζ = 0 the longitudinal modes have their shift for that direction.", "Wavevectors q are in the reciprocal axes of the conventional cell.", "The remaining notes are on the crystal's structure and ground state.", "A crystal with this formula and space group has been made, but this one began from another, predicted structure, and needn't have the same arrangement of atoms.", "The gap in r²SCAN is typically 20 to 30% too narrow, by our tests."], "values": {"has_imaginary_modes": false, "highest_frequency_cm-1": 892, "optical_frequencies_at_gamma_cm-1": [69, 100, 102, 107, 114, 128, 129, 132, 143, 149, 159, 177, 177, 194, 204, 227, 233, 240, 247, 258, 259, 262, 263, 270, 297, 297, 299, 312, 335, 344, 352, 364, 380, 385, 409, 432, 432, 459, 461, 461, 470, 485, 505, 511, 525, 723, 732, 734, 760, 787, 796, 799, 829, 833, 840, 871, 875], "highest_longitudinal_frequency_at_gamma_cm-1": 892, "frequencies_at_zone_boundary_cm-1": {"q = (1/2, 1/2, 0)": [47, 64, 71, 73, 97, 106, 108, 118, 126, 128, 135, 147, 158, 160, 180, 185, 204, 205, 222, 223, 235, 242, 251, 257, 263, 277, 281, 288, 290, 297, 314, 335, 347, 358, 370, 386, 400, 415, 420, 425, 462, 470, 473, 477, 488, 506, 520, 521, 724, 735, 763, 786, 787, 795, 798, 828, 838, 866, 876, 882], "q = (1, 0, 0)": [52, 80, 82, 85, 93, 99, 115, 122, 128, 129, 135, 137, 171, 174, 185, 197, 197, 200, 214, 219, 226, 232, 240, 252, 253, 285, 291, 292, 298, 305, 317, 330, 346, 352, 363, 386, 401, 409, 417, 427, 462, 472, 480, 480, 486, 508, 512, 524, 726, 744, 754, 787, 793, 796, 812, 813, 828, 873, 877, 881], "q = (1/2, 1/2, 1/2)": [64, 82, 84, 99, 110, 112, 121, 128, 129, 150, 157, 160, 163, 169, 178, 179, 191, 202, 211, 222, 224, 225, 241, 254, 263, 270, 281, 288, 292, 302, 308, 321, 342, 354, 359, 376, 407, 411, 427, 435, 450, 455, 485, 486, 513, 514, 516, 528, 730, 730, 746, 752, 796, 802, 813, 826, 862, 867, 875, 878], "q = (0, 0, 1/2)": [72, 72, 80, 80, 101, 101, 120, 120, 146, 146, 152, 152, 162, 162, 180, 180, 208, 208, 215, 215, 226, 226, 252, 252, 264, 264, 270, 270, 295, 295, 324, 324, 345, 345, 367, 367, 423, 423, 426, 426, 463, 463, 488, 488, 504, 504, 520, 520, 732, 732, 749, 749, 800, 800, 819, 819, 862, 862, 881, 881], "q = (1, 0, 1/2)": [89, 89, 108, 108, 116, 116, 120, 120, 131, 131, 156, 156, 181, 181, 187, 187, 199, 199, 204, 204, 221, 221, 248, 248, 262, 262, 277, 277, 303, 303, 312, 312, 346, 346, 374, 374, 414, 414, 419, 419, 449, 449, 478, 478, 521, 521, 523, 523, 729, 729, 749, 749, 802, 802, 820, 820, 863, 863, 876, 876]}, "dispersion_cm-1": {"(ζ, 0, 0)": {"ζ = 0": [0, 0, 0, 69, 102, 102, 107, 114, 129, 129, 132, 143, 149, 159, 177, 192, 194, 207, 233, 240, 247, 258, 259, 259, 263, 270, 275, 297, 297, 299, 318, 335, 344, 355, 364, 380, 385, 409, 432, 432, 461, 461, 470, 481, 490, 505, 511, 525, 723, 732, 760, 787, 796, 799, 817, 829, 840, 856, 871, 875], "ζ = 1/2*": [55, 56, 73, 85, 89, 94, 96, 124, 126, 129, 136, 144, 144, 179, 182, 196, 198, 205, 210, 221, 233, 249, 252, 262, 264, 276, 277, 294, 297, 305, 313, 337, 345, 357, 359, 386, 401, 406, 421, 425, 461, 471, 473, 483, 489, 505, 512, 524, 723, 738, 759, 787, 796, 796, 815, 822, 830, 869, 872, 878], "ζ = 1": [52, 80, 82, 85, 93, 99, 115, 122, 128, 129, 135, 137, 171, 174, 185, 197, 197, 200, 214, 219, 226, 232, 240, 252, 253, 285, 291, 292, 298, 305, 317, 330, 346, 352, 363, 386, 401, 409, 417, 427, 462, 472, 480, 480, 486, 508, 512, 524, 726, 744, 754, 787, 793, 796, 812, 813, 828, 873, 877, 881]}, "(0, ζ, 0)": {"ζ = 0": [0, 0, 0, 69, 100, 102, 107, 114, 128, 129, 141, 143, 149, 164, 177, 177, 194, 204, 227, 233, 240, 247, 259, 262, 263, 263, 274, 297, 297, 300, 312, 335, 344, 352, 380, 385, 409, 424, 432, 433, 459, 461, 470, 479, 485, 505, 524, 525, 723, 734, 760, 760, 787, 796, 799, 833, 840, 862, 875, 892], "ζ = 1/2*": [45, 59, 76, 88, 95, 100, 104, 112, 119, 126, 128, 155, 159, 166, 170, 193, 199, 200, 220, 224, 239, 246, 249, 253, 268, 280, 283, 287, 288, 300, 315, 333, 345, 358, 367, 394, 394, 418, 426, 431, 461, 470, 472, 481, 482, 508, 520, 524, 725, 740, 747, 783, 787, 796, 797, 831, 832, 868, 874, 888], "ζ = 1": [52, 80, 82, 85, 93, 99, 115, 122, 128, 129, 135, 137, 171, 174, 185, 197, 197, 200, 214, 219, 226, 232, 240, 252, 253, 285, 291, 292, 298, 305, 317, 330, 346, 352, 363, 386, 401, 409, 417, 427, 462, 472, 480, 480, 486, 508, 512, 524, 726, 744, 754, 787, 793, 796, 812, 813, 828, 873, 877, 881]}, "(0, 0, ζ)": {"ζ = 0": [0, 0, 0, 69, 102, 102, 107, 114, 129, 129, 132, 143, 149, 159, 177, 180, 194, 205, 227, 233, 240, 247, 258, 259, 263, 263, 270, 297, 297, 299, 314, 335, 344, 358, 364, 380, 409, 430, 432, 432, 459, 461, 461, 470, 505, 511, 525, 530, 723, 732, 742, 760, 796, 799, 829, 831, 840, 871, 875, 880], "ζ = 1/4*": [44, 47, 73, 96, 101, 108, 112, 127, 132, 134, 138, 151, 156, 157, 165, 185, 189, 196, 196, 230, 234, 238, 255, 261, 264, 272, 283, 286, 302, 305, 314, 317, 348, 355, 359, 381, 408, 418, 429, 437, 456, 464, 477, 479, 506, 507, 525, 525, 727, 736, 737, 760, 794, 801, 823, 828, 846, 872, 875, 882], "ζ = 1/2": [72, 72, 80, 80, 101, 101, 120, 120, 146, 146, 152, 152, 162, 162, 180, 180, 208, 208, 215, 215, 226, 226, 252, 252, 264, 264, 270, 270, 295, 295, 324, 324, 345, 345, 367, 367, 423, 423, 426, 426, 463, 463, 488, 488, 504, 504, 520, 520, 732, 732, 749, 749, 800, 800, 819, 819, 862, 862, 881, 881]}}, "density_of_states": {"bin_width_cm-1": 50, "percent_of_modes": [1, 7, 11, 10, 9, 11, 7, 5, 6, 7, 6, 0, 0, 0, 5, 5, 5, 6]}, "mean_frequency_cm-1": 381, "mean_frequency_by_element_cm-1": {"Ca": 234, "Zn": 187, "Ge": 298, "O": 465}, "debye_temperature_of_the_mean_frequency_K": 731, "widest_gap_cm-1": 182, "branch_groups": [{"branches": 40, "range_cm-1": [0, 441], "kinetic_energy_percent": {"O": 48, "Ge": 23, "Ca": 15, "Zn": 14}}, {"branches": 8, "range_cm-1": [448, 541], "kinetic_energy_percent": {"O": 75, "Ge": 17}}, {"branches": 12, "range_cm-1": [723, 892], "kinetic_energy_percent": {"O": 89, "Ge": 11}}], "zero_point_energy_meV_per_atom": 70.9, "vibrational_free_energy_meV_per_atom": {"50 K": 71, "100 K": 69, "200 K": 60, "298 K": 43, "600 K": -43, "1000 K": -211}, "vibrational_entropy_J_per_K_mol_atoms": {"50 K": 1.3, "100 K": 5.0, "200 K": 12.9, "298 K": 19.5, "600 K": 34.2, "1000 K": 46.2}, "isochoric_heat_capacity_J_per_K_mol_atoms": {"50 K": 3.0, "100 K": 8.0, "200 K": 14.8, "298 K": 18.5, "600 K": 22.8, "1000 K": 24.1}, "isochoric_specific_heat_at_298_K_J_per_g_K": 0.534, "mean_on_site_force_constant_N_per_m": {"Ca": 153, "Zn": 196, "Ge": 577, "O": 263}, "rms_displacement_along_one_axis_at_298_K_Å": {"Ca": 0.088, "Zn": 0.091, "Ge": 0.074, "O": 0.097}, "rms_displacement_along_one_axis_at_0_K_Å": {"Ca": 0.048, "Zn": 0.044, "Ge": 0.036, "O": 0.059}, "rms_displacement_by_axis_at_298_K_Å": {"Ca": {"a": 0.101, "b": 0.087, "c": 0.075}, "Zn": {"a": 0.101, "b": 0.095, "c": 0.083}, "Ge": {"a": 0.075, "b": 0.08, "c": 0.069}, "O": {"a": 0.096, "b": 0.104, "c": 0.089}}}, "measured": ["Measured: highest zone-centre phonon 850.6 cm⁻¹ (polycrystal, 298 K, Raman spectroscopy)."], "structure": {"cell": {"a": 10.105, "b": 9.946, "c": 5.667, "beta": 110.44}, "sites": [["Ca", "4e", 0, 0.1075, 0.25], ["Zn", "4e", 0, 0.7719, 0.25], ["Ge", "8f", 0.1907, 0.4185, 0.2034], ["O", "8f", 0.1127, 0.2657, 0.0893], ["O", "8f", 0.1245, 0.0842, 0.6749], ["O", "8f", 0.1369, 0.459, 0.4619]], "relaxed_in": "r²SCAN", "starting_structure": "a calculated one from the Alexandria database"}, "ground_state": {"method": "r²SCAN", "program": "dft", "energy_above_hull_meV_per_atom": 35, "magnetic_order": "none"}, "notes_on_the_results": {"notes": ["The zone's boundary is listed only where a wave doubles the cell. The softest mode there has 39% of its kinetic energy on Ge, 22% on Zn, 22% on O and 16% on Ca.", "The remaining notes are on the crystal's structure and ground state.", "Another structure of this formula, a measured one (COD 2014615) in space group C2/c too but with its atoms arranged differently, lies 25 meV per atom below the crystal."]}, "run_times": {"this_property": ["r²SCAN single point (20 atoms, 4×4×4 k-mesh): 17 s on 4 vCPUs (Intel Xeon).", "r²SCAN single point, 140 runs: from 4 s (20 atoms, 4×4×4 k-mesh) to 73 s (40 atoms, 32 k-points) on 16 vCPUs, summing to 57 min.", "r²SCAN DFPT permittivity and Born charges with their ground state (20 atoms, 36 k-points, further k-points of its own for the field's response): 29 s on 16 vCPUs (Intel Xeon).", "phonopy, phonon spectrum and thermal properties from given force constants (20 atoms): 5 s on 4 vCPUs (AMD EPYC).", "phonopy, phonon density of states from given force constants (20 atoms): 2 s on 4 vCPUs (AMD EPYC).", "phonopy, phonon dispersion from given force constants (20 atoms): 2 s on 4 vCPUs (AMD EPYC).", "Together these used 15 vCPU-hours."]}}